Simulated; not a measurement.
{"formula": "Ac2In(SH)S4", "space_group": "Cmc2_1", "property": "orbital make-up of the electronic states", "method": {"name": "r²SCAN, with Löwdin's projections of the states", "program": "our DFT code", "known_error": "In our tests on 61 crystals, our DFT code and VASP agreed within 0.05 eV on a centre and 1 point on a share nine times in ten, but another choice of orbitals often changes a share by 10 to 60% of itself, and typically moves a centre by 0.1 eV, or by 0.3 for an early metal's d and 0.7 for a metal's p."}, "notes": ["Our DFT code projects the states on free atoms' orbitals, made orthogonal by Löwdin's method, and our own script averages over energy, so counts and shares are approximate.", "A shell's centre is the mean energy of the middle 80% of its filled states, over all its element's atoms, and its marks are the means around their 10% and 90% points. Its count includes its share of the bonds, so a formally empty shell has one too.", "Energies are from the valence-band top, and states are counted down to −12 eV, or −17 for In 5s, In 5p, Ac 6d and S 3p. A shell may have gaps between its marks, so its centre is a mean and needn't be a level. Weight in a distant band can pull a mark far out, and the centre too.", "The shares of the highest filled and the lowest empty state are means over any states that are degenerate with them. Those within 0.3 eV can differ, since a flatter band nearby can outweigh that state.", "The rest of the states lies in shells that aren't named, such as most elements' outer s, or in no orbital, as between the atoms. Most metals' empty p shells aren't projected on, so their neighbours' counts and shares take in part of that weight.", "The d shell of Ac is wide enough to take in part of the neighbours' states, so its weight in the filled states can be too high.", "The f shell of Ac is empty in the free atom, so its count is mixed in from other states, and its weight in the filled states depends much on the projection.", "r²SCAN puts the empty f levels of Ac too low, so their share of the lowest empty states can be too high.", "These states are calculated without spin–orbit coupling, which would split In 5p.", "The remaining notes are on the crystal's structure and ground state.", "The gap in r²SCAN is typically 20 to 30% too narrow, by our tests."], "structure": {"cell": {"a": 4.3, "b": 16.881, "c": 11.746}, "sites": [["In", "4a", 0, 0.095, 0], ["Ac", "4a", 0, 0.3666, 0.2102], ["Ac", "4a", 0, 0.3855, 0.8134], ["H", "4a", 0, 0.2288, 0.5103], ["S", "4a", 0, 0.0144, 0.8009], ["S", "4a", 0, 0.1492, 0.5141], ["S", "4a", 0, 0.1883, 0.1714], ["S", "4a", 0, 0.2062, 0.8576], ["S", "4a", 0, 0.4757, 0.5591]], "relaxed_in": "r²SCAN", "starting_structure": "a calculated one from the Alexandria database"}, "values": {"filled_shells": {"In 5s": {"electrons_per_atom": 0.9, "centre_eV": -5.98, "lower_mark_eV": -12.1, "upper_mark_eV": -3.8}, "In 5p": {"electrons_per_atom": 1.5, "centre_eV": null, "lower_mark_eV": null, "upper_mark_eV": -1.7}, "Ac 6d": {"electrons_per_atom": 1.7, "centre_eV": null, "lower_mark_eV": null, "upper_mark_eV": -1.0}, "Ac 5f": {"electrons_per_atom": 0.5, "centre_eV": -2.7, "lower_mark_eV": -10.2, "upper_mark_eV": -0.6}, "H 1s": {"electrons_per_atom": 0.5, "centre_eV": -5.21, "lower_mark_eV": -5.4, "upper_mark_eV": -3.9}, "S 3p": {"electrons_per_atom": 4.6, "centre_eV": -1.93, "lower_mark_eV": -4.4, "upper_mark_eV": -0.5}}, "shares_within_0.3_eV_of_the_valence_band_top_percent": {"S 3p": 90, "Ac 6d": 3, "Ac 5f": 2, "In 5p": 1, "the rest": 3}, "shares_within_0.3_eV_of_the_conduction_band_bottom_percent": {"In 5s": 40, "S 3p": 17, "Ac 6d": 17, "In 5p": 6, "Ac 5f": 3, "H 1s": 1, "the rest": 15}, "shares_of_the_highest_filled_state_percent": {"S 3p": 91, "Ac 6d": 4, "Ac 5f": 1, "In 5p": 1, "the rest": 3}, "shares_of_the_lowest_empty_state_percent": {"In 5s": 44, "Ac 6d": 15, "S 3p": 15, "In 5p": 5, "Ac 5f": 3, "H 1s": 1, "the rest": 19}}, "ground_state": {"method": "r²SCAN", "program": "our DFT code", "energy_above_hull_meV_per_atom": 0, "magnetic_order": "none"}, "notes_on_the_results": {"notes": ["Part of In 5p lies far down, among the s bands, which pull its lower mark down to −12.7 eV, and can pull its centre too, which comes out at −5.52 eV, so neither is given as a value.", "Part of Ac 6d lies far down, among the s bands, which pull its lower mark down to −12.1 eV, and can pull its centre too, which comes out at −3.73 eV, so neither is given as a value."]}, "run_times": {"this_property": ["Our DFT code, r²SCAN single point with density of states (18 atoms, 108 k-points, 845-point k-mesh for the density of states): 3.4 min on 16 vCPUs (Intel Xeon)."]}}